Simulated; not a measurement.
{"formula": "CaZn2N2", "space_group": "P-3m1", "property": "relaxed structure and ground state", "method": {"name": "PBE+D3", "program": "dft", "in_general": "The crystal is relaxed with density functional theory in a plane-wave PAW code, using PBE+D3, with spin. That is PBE, a GGA functional, with the D3(BJ) correction for dispersion forces. DFT starts from a learned potential's guess (PET-MAD or PET-OMat) where that lies near the starting structure, and from the starting structure too where the guess goes far. A few collinear magnetic orders are tried wherever a moment survives, and the relaxation keeps the starting symmetry unless such an order lowers it. All this is at 0 K, for perfectly ordered crystals, without zero-point energy, spin–orbit coupling or a Hubbard U."}, "values": {"volume_Å3_per_atom": 12.18, "density_g_per_cm3": 5.42, "formation_energy_eV_per_atom": -0.471, "band_gap_eV": 0.79, "least_direct_gap_eV": 0.79, "magnetic_order": "none"}, "structure": {"cell": {"a": 3.435, "c": 5.961}, "sites": [["Ca", "1a", 0, 0, 0], ["Zn", "2d", "1/3", "2/3", 0.3607], ["N", "2d", "1/3", "2/3", 0.7418]], "relaxed_in": "PBE+D3", "starting_structure": "a calculated one from the Materials Project", "before_relaxation": {"space_group": "P-3m1", "cell": {"a": 3.446, "c": 5.99}, "sites": [["Ca", "1a", 0, 0, 0], ["Zn", "2d", "1/3", "2/3", 0.362], ["N", "2d", "1/3", "2/3", 0.7384]]}}, "notes_on_the_results": {"notes": ["Relaxed CaZn₂N₂: space group P-3m1, 5 atoms in the primitive cell, 12.18 Å³ per atom, 5.42 g/cm³", "Neighbours: Ca has 6 N at 2.51 Å and 6 Zn at 2.93 Å [CaN₆ octahedron, angles 86 to 94°]. Zn has 4 N (3 at 2.08 and 1 at 2.27 Å), 3 Zn at 2.59 Å and 3 Ca at 2.93 Å [ZnN₄ tetrahedron]. N has 4 Zn (3 at 2.08 and 1 at 2.27 Å) and 3 Ca at 2.51 Å. The shortest Ca–Ca distance is 3.44 Å.", "Formation energy: −0.471 eV per atom, from fcc Ca (space group Fm-3m), hcp Zn (space group P6_3/mmc) and N₂ molecules.", "Magnetism: no moments survive from a start with parallel spins.", "Band gap (PBE+D3): 0.79 eV, direct, at Γ."]}, "run_times": {"this_calculation": ["PBE+D3 single point, 3 runs (5 atoms): from 3 s (196 k-points, spin-polarised) to 4 s (1,152 k-points) on 4 vCPUs (AMD EPYC), summing to 10 s.", "PBE+D3 relaxation (5 atoms, 375 k-points, 6 steps): 4 s on 4 vCPUs (AMD EPYC).", "PBE+D3 single point with band energies, 2 runs (5 atoms, 450 k-points): 2 s (bands at 3 k-points) and 4 s (bands at 238 k-points) on 4 vCPUs (AMD EPYC).", "s-dftd3, D3 dispersion energies at several volumes (5 atoms): 1 s on 4 vCPUs (AMD EPYC).", "Together these used 84 vCPU-seconds."]}}